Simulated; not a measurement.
{"formula": "Bi12SiO20", "space_group": "I23", "property": "relaxed structure and ground state", "method": {"name": "PBE", "program": "dft", "in_general": "The crystal is relaxed with density functional theory in a plane-wave PAW code, using PBE, a GGA functional, with spin. DFT starts from a learned potential's guess (PET-MAD or PET-OMat) where that lies near the starting structure, and from the starting structure too where the guess goes far. A few collinear magnetic orders are tried wherever a moment survives, and the relaxation keeps the starting symmetry unless such an order lowers it. All this is at 0 K, for perfectly ordered crystals, without zero-point energy, spin–orbit coupling, a Hubbard U or long-range dispersion forces.", "caveats": ["Spin–orbit coupling, which is left out, may narrow this gap. In our tests on 266 insulators with bismuth, pooled over methods from PBE and r²SCAN to hybrids and G₀W₀, it took 0.45 eV off the gap in the median, and up to 1.7."]}, "values": {"volume_Å3_per_atom": 16.46, "density_g_per_cm3": 8.73, "formation_energy_eV_per_atom": -1.346, "band_gap_eV": 2.44, "least_direct_gap_eV": 2.72, "magnetic_order": "none"}, "structure": {"cell": {"a": 10.28}, "sites": [["Bi", "24f", 0.0164, 0.177, 0.3172], ["Si", "2a", 0, 0, 0], ["O", "8c", 0.1975, 0.1975, 0.1975], ["O", "8c", 0.4062, 0.4062, 0.4062], ["O", "24f", 0.0126, 0.3678, 0.7495]], "relaxed_in": "PBE", "starting_structure": "a measured one from the Crystallography Open Database", "before_relaxation": {"space_group": "I23", "cell": {"a": 10.104}, "sites": [["Bi", "24f", 0.0159, 0.1757, 0.3173], ["Si", "2a", 0, 0, 0], ["O", "8c", 0.1965, 0.1965, 0.1965], ["O", "8c", 0.406, 0.406, 0.406], ["O", "24f", 0.0147, 0.3655, 0.7528]]}}, "measured": ["Measured at an unlisted temperature: a = 10.104 Å (Appl. Phys. A 74, S1016, 2002; COD 1533225). The relaxed volume is 5.3% larger. In the measured cell, the relaxed fractional coordinates put every atom within 0.05 Å of its measured place."], "notes_on_the_results": {"notes": ["Relaxed Bi₁₂SiO₂₀: space group I23, 33 atoms in the primitive cell, 16.46 Å³ per atom, 8.73 g/cm³", "Neighbours: Bi has 5 O (3 at 2.10 to 2.24 and 2 at 2.63 to 2.70 Å) [1 more O at 3.14 Å]. Si has 4 O at 1.67 Å [SiO₄ tetrahedron]. O1 has 3 Bi at 2.24 Å. O2 has 1 Si at 1.67 Å and 3 Bi at 2.70 Å. O3 has 3 Bi (1 at 2.10, 1 at 2.24 and 1 at 2.63 Å, the nearest two 120° apart). The shortest Bi–Bi distance is 3.66 Å and Bi–Si 3.74 Å.", "Formation energy: −1.346 eV per atom, from rhombohedral Bi (space group R-3m), Si (space group Fd-3m) and O₂ molecules.", "Magnetism: no moments survive from a start with parallel spins.", "Band gap (PBE): 2.44 eV, indirect, from Γ to H. The least direct gap is 2.72 eV, at a point near k = (0.6, 0, 0). Spin–orbit coupling, which is left out, may narrow this gap. In our tests on 266 insulators with bismuth, pooled over methods from PBE and r²SCAN to hybrids and G₀W₀, it took 0.45 eV off the gap in the median, and up to 1.7. Here k is in the reciprocal axes of the conventional cell."]}, "run_times": {"this_calculation": ["The learned potential PET-MAD, first guess at the structure, which DFT may not use (33 atoms): 16 s on 4 vCPUs (AMD EPYC).", "PBE single point (33 atoms, 3×3×3 k-mesh, spin-polarised): 74 s on 4 vCPUs (Intel Xeon).", "PBE relaxation (33 atoms, 3×3×3 k-mesh, 10 steps): 2.8 min on 4 vCPUs (Intel Xeon).", "PBE relaxation (33 atoms, 5×5×5 k-mesh, 2 steps): 31 s on 16 vCPUs (Intel Xeon).", "PBE single point with band energies, 2 runs (33 atoms, 3×3×3 k-mesh): 19 s (bands at 25 k-points) and 47 s (bands at 37 k-points) on 16 vCPUs.", "PBE single point with band energies (33 atoms, 3×3×3 k-mesh, bands at 9 k-points): 56 s on 4 vCPUs (Intel Xeon).", "Together these used 47 vCPU-minutes."]}}